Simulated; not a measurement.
{"material": "amorphous SiO₂/largely crystalline HfO₂ with an oxide layer of 75% Nb and 25% Te", "family": "dipole layers between amorphous silica and largely crystalline hafnia", "design": {"dopant": "Te", "codopant": "Nb", "share": 75}, "added_cations_1e14_per_cm2": {"Nb": 5.44, "Te": 1.81}, "method": "Learned potentials made this structure. NEP89 quenched the two films, and PET-MAD relaxed them, and then, with every mass set to 25 u, melted the middle of the stack at 5000 K, held it at 3200 K for 4.5 ps, cooled it to 1400 K in 9 ps and then to 100 K, and relaxed it. r²SCAN at 500 eV (PAW, Γ point, dipole correction) then relaxed it for up to 12 steps, towards 0.12 eV/Å. Atoms tagged 0 stayed where the potentials put them, and those tagged 2 moved as one body. The undoped stacks' and crystalline oxides' values were calculated beforehand in the DFT code, with the same PAW files. A threshold shift is the vacuum step of a blank, which is the same stack with a layer of HfO₂, less this stack's.", "check_against_measurements": "This method missed its check: for six elements, differences between mean shifts were 0.32 V off, where 0.25 was allowed and predicting no change gives 0.44. That supports a large change's direction, and not its size. The other quantities are unchecked. No measured shift was compared for Nb. No measured shift was compared for Te.", "limits": "There is no silicon channel, gate metal or fixed charge, and the layer was put at the interface by hand. The potentials have no explicit long-range electrostatics. PET-MAD's energies favour large dipoles more than r²SCAN's do, so it probably exaggerates differences between layers. The slab's free faces can set its gap. The melt's height is fixed by an assumed volume for each oxide, which the added thickness mostly repeats.", "note": "This is one small glass. Its step scatters from glass to glass by 0.6 to 1.2 V, depending on the layer, so only the mean of many is a prediction. A state's shares are as the DFT code divides it among the atoms, and another division would give other shares.", "zero_of_the_shifts": "The blank only adds HfO₂ to HfO₂, which should shift nothing, yet its vacuum step lies 0.26 ± 0.05 V from that of the stack with no layer, for an unknown cause. So the zero of these shifts is unsure by about that much, and those from the blank were mostly more negative than the measured ones.", "threshold_shift_of_all_cells_V": {"mean": -0.487, "standard_error": 0.064, "cells": 126, "mean_from_the_stack_with_no_layer": -0.21}, "r2SCAN": {"vacuum_step_hafnia_less_silica_eV": -1.206, "slab_gap_eV": 3.045, "highest_filled_state_shares": {"O": 0.95, "Si": 0.0, "Hf": 0.05, "Nb": 0.0, "Te": 0.0}, "lowest_empty_state_shares": {"O": 0.33, "Si": 0.01, "Hf": 0.01, "Nb": 0.56, "Te": 0.09}, "threshold_shift_V": -0.635, "largest_force_left_eV_per_angstrom": 0.256, "dopants": {"Nb": {"effective_coordination_number": 4.48, "oxygen_bond_angstrom": 1.904, "share_of_its_oxygens_on_Si": 0.24, "share_of_its_oxygens_on_Hf": 0.48}, "Te": {"effective_coordination_number": 2.97, "oxygen_bond_angstrom": 1.896, "share_of_its_oxygens_on_Si": 0.33, "share_of_its_oxygens_on_Hf": 0.33}}, "Si_O_Si_bridges": 42, "oxygens_on_one_Si": 12, "O_O_bonds": 0}, "structure_from_the_learned_potentials": {"cell_angstrom": [10.5, 10.5, 30.0], "elements": "O Si O Si O O Si Si O Si O Si O O O O Si O O O O Si Si O O O Si O O O O O Si O O O O Si O O O O Si O O Si Si Si O O O Si O O Si O O O O O O Si Si O O O O O Si Si Si Si O Hf O O Hf O O O Hf Hf O O O Hf O Hf O Hf O O Hf O O O O Hf O O O O O Hf Hf O O Hf Hf O O Hf Hf O Hf O O Hf O O O O O O O O Hf O Hf O Hf O O O O O O Hf O O O Hf Hf Hf Nb O O Te O Nb O Nb O O O O O O O Te O O O Nb O O O Nb O O Nb", "tags": "001110000111110001010111100110010101011101101011111100110110000000000011112222222112121111212222121111112121222222222121111222211122121211112111111111111111111111111111111", "positions_angstrom": [[10.264, 2.8, 5.461], [2.263, 7.018, 7.005], [9.758, 2.25, 16.374], [6.77, 0.333, 12.258], [6.065, 5.336, 15.014], [3.798, 2.827, 8.25], [10.419, 5.594, 7.501], [8.931, 3.667, 5.97], [3.517, 6.931, 6.002], [0.634, 4.311, 20.042], [1.972, 2.295, 10.319], [3.513, 2.528, 9.822], [8.11, 4.067, 11.405], [4.156, 8.935, 9.946], [2.628, 7.058, 8.586], [5.298, 7.05, 7.826], [6.586, 6.3, 8.418], [7.289, 9.629, 13.182], [7.691, 7.498, 8.483], [8.882, 6.479, 10.616], [1.378, 5.684, 6.822], [5.218, 1.011, 14.657], [5.83, 6.042, 13.55], [9.049, 2.285, 9.808], [0.502, 0.221, 11.009], [4.754, 1.205, 6.309], [3.985, 2.627, 6.646], [6.304, 10.21, 10.85], [2.038, 1.388, 12.798], [5.816, 10.239, 8.279], [1.142, 0.468, 6.091], [7.093, 6.152, 12.552], [9.658, 3.0, 8.531], [5.521, 1.046, 13.071], [2.437, 2.69, 6.097], [2.19, 4.949, 12.499], [10.167, 6.987, 8.277], [7.636, 5.585, 11.146], [1.99, 4.197, 15.591], [4.3, 1.131, 10.096], [7.506, 3.908, 5.183], [1.659, 8.416, 10.57], [5.112, 10.244, 9.781], [3.308, 9.922, 7.401], [10.331, 2.572, 11.99], [5.055, 7.336, 6.239], [0.588, 9.488, 9.977], [9.064, 7.479, 9.354], [6.508, 5.69, 9.942], [7.886, 1.482, 12.017], [9.582, 8.896, 9.903], [3.594, 5.097, 11.663], [1.452, 8.335, 6.497], [1.031, 9.946, 8.498], [3.035, 7.754, 9.996], [3.935, 3.857, 10.666], [5.306, 8.948, 6.015], [3.559, 6.536, 10.92], [9.739, 4.942, 19.393], [5.923, 6.235, 5.373], [10.247, 4.506, 8.683], [1.723, 9.815, 7.076], [6.281, 4.722, 5.944], [6.855, 5.044, 7.434], [4.933, 3.802, 6.016], [8.547, 2.899, 7.352], [9.44, 5.187, 6.279], [0.447, 2.175, 7.946], [0.943, 2.064, 6.376], [4.836, 10.209, 6.974], [1.071, 1.647, 11.49], [8.81, 2.625, 11.378], [2.079, 4.758, 19.386], [1.691, 8.557, 18.041], [0.637, 6.463, 24.753], [0.632, 8.905, 24.815], [9.386, 2.517, 24.392], [2.382, 6.512, 22.795], [4.132, 6.462, 24.752], [2.384, 1.265, 22.811], [2.383, 7.758, 24.384], [4.108, 3.991, 19.177], [9.242, 0.038, 19.191], [9.383, 9.237, 23.002], [3.137, 9.445, 13.741], [5.886, 2.517, 24.392], [4.126, 0.117, 21.196], [5.812, 1.525, 20.669], [0.167, 9.81, 17.186], [2.53, 6.638, 20.611], [5.88, 6.516, 22.794], [8.006, 6.575, 16.552], [0.636, 5.099, 23.276], [2.384, 3.983, 22.995], [7.634, 8.905, 24.817], [0.634, 3.661, 24.811], [7.602, 0.103, 21.128], [9.383, 7.761, 24.385], [5.887, 3.022, 19.246], [2.951, 9.11, 16.502], [5.86, 0.102, 19.245], [7.685, 5.345, 21.035], [2.551, 10.086, 19.24], [9.477, 6.792, 20.541], [4.134, 10.351, 23.293], [4.205, 7.844, 21.152], [9.386, 6.513, 22.798], [9.441, 7.96, 16.833], [7.635, 10.353, 23.295], [5.885, 3.987, 22.998], [7.635, 1.219, 24.77], [2.384, 2.514, 24.393], [0.634, 10.351, 23.293], [9.388, 3.983, 22.993], [7.637, 5.099, 23.274], [0.637, 1.218, 24.769], [4.132, 8.903, 24.813], [9.28, 1.395, 20.736], [4.135, 1.217, 24.768], [6.357, 5.568, 18.871], [4.285, 5.298, 20.85], [3.76, 2.478, 20.442], [7.623, 2.64, 20.966], [5.885, 9.241, 23.005], [7.637, 3.662, 24.807], [5.884, 1.269, 22.811], [5.883, 7.759, 24.384], [0.703, 7.164, 17.09], [7.596, 9.302, 19.369], [0.533, 0.226, 21.215], [4.134, 5.099, 23.276], [2.383, 9.238, 23.002], [5.304, 7.467, 16.527], [9.385, 1.264, 22.812], [5.274, 7.532, 13.842], [7.632, 6.464, 24.748], [1.202, 1.614, 18.616], [2.185, 1.141, 20.53], [0.684, 5.448, 21.249], [8.346, 3.715, 14.32], [4.133, 3.66, 24.809], [7.733, 3.954, 19.369], [4.326, 9.208, 19.691], [6.046, 6.696, 20.662], [10.192, 1.116, 17.806], [3.604, 1.361, 14.95], [3.405, 2.718, 17.6], [2.094, 0.312, 14.373], [2.879, 6.906, 14.851], [1.67, 5.583, 14.26], [9.05, 2.426, 18.892], [6.382, 5.874, 16.866], [4.731, 5.1, 12.814], [5.946, 8.083, 19.173], [0.047, 6.112, 14.259], [8.204, 0.875, 15.01], [0.841, 7.678, 20.068], [0.572, 2.837, 20.703], [8.964, 7.768, 18.828], [3.804, 3.631, 16.036], [3.211, 7.52, 18.88], [7.772, 9.386, 17.072], [5.997, 2.155, 15.48], [7.959, 2.795, 15.694], [7.753, 7.911, 20.953], [9.155, 8.631, 14.935], [7.427, 4.009, 17.146], [4.168, 8.29, 15.272], [4.431, 4.992, 17.264], [5.501, 9.999, 15.246], [7.666, 9.676, 15.1]]}, "structure_after_r2SCAN": {"cell_angstrom": [10.5, 10.5, 30.0], "elements": "O Si O Si O O Si Si O Si O Si O O O O Si O O O O Si Si O O O Si O O O O O Si O O O O Si O O O O Si O O Si Si Si O O O Si O O Si O O O O O O Si Si O O O O O Si Si Si Si O Hf O O Hf O O O Hf Hf O O O Hf O Hf O Hf O O Hf O O O O Hf O O O O O Hf Hf O O Hf Hf O O Hf Hf O Hf O O Hf O O O O O O O O Hf O Hf O Hf O O O O O O Hf O O O Hf Hf Hf Nb O O Te O Nb O Nb O O O O O O O Te O O O Nb O O O Nb O O Nb", "tags": "001110000111110001010111100110010101011101101011111100110110000000000011112222222112121111212222121111112121222222222121111222211122121211112111111111111111111111111111111", "positions_angstrom": [[10.264, 2.8, 5.461], [2.263, 7.018, 7.005], [10.138, 2.256, 15.991], [6.916, 0.269, 12.186], [6.331, 5.352, 14.859], [3.798, 2.827, 8.25], [10.419, 5.594, 7.501], [8.931, 3.667, 5.97], [3.517, 6.931, 6.002], [1.286, 4.432, 19.689], [1.982, 2.223, 10.262], [3.519, 2.527, 9.825], [8.173, 4.014, 11.305], [4.154, 8.936, 9.948], [2.628, 7.058, 8.586], [5.298, 7.05, 7.826], [6.586, 6.3, 8.418], [7.495, 9.552, 13.062], [7.691, 7.498, 8.483], [8.955, 6.44, 10.552], [1.378, 5.684, 6.822], [5.523, 1.067, 14.628], [5.974, 6.046, 13.418], [9.121, 2.224, 9.792], [0.532, 0.193, 11.044], [4.754, 1.205, 6.309], [3.985, 2.627, 6.646], [6.347, 10.162, 10.814], [2.168, 1.376, 12.759], [5.816, 10.239, 8.279], [1.142, 0.468, 6.091], [7.259, 6.125, 12.473], [9.658, 3.0, 8.531], [5.737, 1.035, 13.031], [2.437, 2.69, 6.097], [2.264, 5.044, 12.74], [10.167, 6.987, 8.277], [7.722, 5.534, 11.064], [2.271, 4.33, 15.734], [4.351, 1.151, 10.108], [7.506, 3.908, 5.183], [1.647, 8.401, 10.561], [5.123, 10.242, 9.784], [3.308, 9.922, 7.401], [10.424, 2.573, 11.976], [5.055, 7.336, 6.239], [0.587, 9.488, 9.979], [9.071, 7.493, 9.336], [6.538, 5.666, 9.926], [8.029, 1.411, 11.954], [9.575, 8.908, 9.898], [3.576, 5.119, 11.735], [1.452, 8.335, 6.497], [1.031, 9.946, 8.498], [3.03, 7.752, 10.0], [3.829, 3.862, 10.721], [5.306, 8.948, 6.015], [3.513, 6.532, 10.947], [10.372, 4.993, 19.039], [5.923, 6.235, 5.373], [10.247, 4.506, 8.683], [1.723, 9.815, 7.076], [6.281, 4.722, 5.944], [6.855, 5.044, 7.434], [4.933, 3.802, 6.016], [8.547, 2.899, 7.352], [9.44, 5.187, 6.279], [0.447, 2.175, 7.946], [0.943, 2.064, 6.376], [4.836, 10.209, 6.974], [1.142, 1.611, 11.493], [8.912, 2.592, 11.354], [2.748, 4.901, 19.102], [2.078, 8.696, 17.953], [1.28, 6.597, 24.432], [1.274, 9.039, 24.494], [10.029, 2.651, 24.071], [3.025, 6.646, 22.474], [4.775, 6.596, 24.431], [3.026, 1.399, 22.49], [3.025, 7.892, 24.063], [4.826, 4.119, 18.956], [9.894, 0.046, 18.909], [10.026, 9.371, 22.681], [3.497, 9.515, 13.581], [6.528, 2.651, 24.072], [4.789, 0.22, 20.864], [6.471, 1.566, 20.359], [0.624, 9.787, 16.835], [3.153, 6.75, 20.316], [6.523, 6.65, 22.473], [8.313, 6.782, 16.221], [1.279, 5.234, 22.956], [3.026, 4.117, 22.674], [8.277, 9.039, 24.496], [1.277, 3.796, 24.49], [8.23, 0.221, 20.801], [10.026, 7.895, 24.064], [6.537, 3.021, 18.937], [3.303, 9.251, 16.299], [6.508, 0.156, 18.91], [8.324, 5.469, 20.675], [3.18, 10.246, 18.931], [10.061, 6.865, 20.203], [4.776, 10.486, 22.972], [4.839, 7.962, 20.826], [10.029, 6.647, 22.477], [10.073, 7.838, 16.355], [8.278, 10.487, 22.974], [6.528, 4.122, 22.677], [8.278, 1.354, 24.449], [3.027, 2.649, 24.072], [1.276, 10.486, 22.973], [10.03, 4.117, 22.672], [8.28, 5.233, 22.953], [1.28, 1.352, 24.448], [4.775, 9.037, 24.492], [9.914, 1.465, 20.407], [4.778, 1.351, 24.447], [6.724, 5.543, 18.647], [4.886, 5.418, 20.631], [4.415, 2.608, 20.2], [8.289, 2.765, 20.685], [6.528, 9.375, 22.684], [8.28, 3.796, 24.487], [6.527, 1.403, 22.49], [6.526, 7.893, 24.063], [1.338, 7.194, 16.948], [8.22, 9.338, 18.992], [1.191, 0.37, 20.891], [4.776, 5.233, 22.955], [3.026, 9.372, 22.681], [5.662, 7.537, 16.326], [10.028, 1.398, 22.491], [5.465, 7.55, 13.661], [8.275, 6.599, 24.427], [1.68, 1.619, 18.186], [2.819, 1.302, 20.182], [1.288, 5.551, 20.913], [8.611, 3.718, 14.036], [4.776, 3.794, 24.488], [8.338, 4.013, 19.077], [4.937, 9.317, 19.346], [6.642, 6.812, 20.367], [10.663, 1.121, 17.42], [3.893, 1.393, 14.885], [3.986, 2.785, 17.472], [2.413, 0.297, 14.319], [3.168, 6.97, 14.786], [1.837, 5.745, 14.512], [9.557, 2.43, 18.542], [6.771, 5.963, 16.636], [4.851, 5.102, 12.739], [6.547, 8.124, 18.838], [0.194, 6.383, 14.753], [8.388, 0.922, 14.812], [1.425, 7.841, 19.858], [1.239, 2.936, 20.296], [9.592, 7.759, 18.438], [4.133, 3.714, 15.882], [3.733, 7.686, 18.606], [8.304, 9.391, 16.832], [6.289, 2.27, 15.389], [8.315, 2.852, 15.464], [8.383, 8.013, 20.609], [9.694, 8.872, 14.624], [7.939, 4.159, 16.881], [4.521, 8.419, 15.128], [4.841, 5.083, 17.027], [5.839, 10.064, 15.207], [8.077, 9.672, 14.915]]}, "run_times": ["melt and quench of 2 cells with the learned potential PET-MAD, 64 runs (171 atoms): 3,088 to 7,959 s each on 4 vCPUs (AMD EPYC, Intel Xeon).", "r²SCAN relaxation, 128 runs (171 atoms): 127 to 1,144 s each on 16 vCPUs (AMD EPYC, Intel Xeon).", "HSE06 single point, 4 runs (171 atoms): 452 to 833 s each on 16 vCPUs (AMD EPYC, Intel Xeon)."]}